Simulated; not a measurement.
{"material": "amorphous Si₀.₇Ta₀.₃O₂.₁₅ on AlGaAs₂", "family": "amorphous insulators on silicon, germanium and other cubic channels", "design": {"channel": "AlGaAs2", "host": "Si", "guest": "Ta", "share": 0.3, "nitrogen": 0}, "what": "one cell of amorphous Si₀.₇Ta₀.₃O₂.₁₅", "formula": "Ta10O73Si24", "method": "Quenched from the melt with the learned potential PET-MAD, which also gave the vibrations, and relaxed with its cell in r²SCAN (our DFT code). The gap with vibrations is from one snapshot, so its difference from the gap at rest is noisy. A gap is at Γ. It passes over one filled level for every 20 anions, and up to as many empty ones that are spread over fewer than ten atoms. The optical permittivity is from r²SCAN in VASP.", "check_against_measurements": {"summary": "This method failed its check, against internal photoemission from one group on 12 channels and photoemission from seven groups on silicon. Between channels, a change in the insulator's conduction edge over the channel's valence edge was 0.68 eV off (root mean square), where 0.5 was allowed and predicting no change gives 0.70. A change of insulator was 0.69 eV off for electrons, against 0.64, and 0.87 for holes, against 0.92. Without silica, both were about twice as far off as predicting no change. Against internal photoemission, the conduction edges of insulators other than silica lay 0.5 eV too low on silicon, on average, and 0.5 eV too high on germanium. Barriers for holes were 0.7 eV too high on average, and Al₂O₃'s and HfO₂'s on silicon 0.9 to 2.3 eV too high. Nine of the alloy channels weren't compared, SiGe among them. The channel's gap, which the barrier for electrons subtracts, is unchecked, as are the density, the permittivity and the bonds.", "properties": {}}, "caveats": ["By our own rule, a cell is partly crystallised if its cations' strongest Bragg peak is over half a perfect crystal's. Glassy ones have 0.15 to 0.4 of it, and some lie between.", "The hybrid's gaps of these glasses can miss those of real films by about 2 eV either way. Silica's is 9.9 eV against a measured 8.9 (Afanas'ev and Stesmans, 2000)."], "quench_ps": 13.8, "partly_crystallised": false, "density_g_cm3": 3.664, "optical_permittivity_zz": 2.496, "gap_ev": {"r2scan": 4.758, "hse06": 5.907, "dielectric_dependent_pbe0": 8.176, "dielectric_dependent_pbe0_with_vibrations": 8.198}, "cations": {"Si": {"anions_around": 4.0, "median_bond_angstrom": 1.621}, "Ta": {"anions_around": 5.3, "median_bond_angstrom": 1.928}}, "largest_force_left_ev_angstrom": 0.029, "structure_from_learned_potential": {"lattice_angstrom": [[11.862, 0.0, 0.0], [0.0, 11.862, 0.0], [0.0, 0.0, 11.862]], "sites_fractional": [["Ta", 0.0735, 0.4007, 0.6368], ["Ta", 0.2763, 0.8062, 0.8396], ["Si", 0.646, 0.0137, 0.9645], ["O", 0.4572, 0.6631, 0.2472], ["O", 0.2938, 0.5358, 0.1747], ["Ta", 0.3533, 0.9927, 0.993], ["O", 0.3523, 0.9631, 0.8006], ["Si", 0.0274, 0.3564, 0.23], ["O", 0.5943, 0.1337, 0.4458], ["O", 0.7085, 0.3222, 0.116], ["O", 0.5878, 0.8066, 0.3669], ["O", 0.9341, 0.5913, 0.4194], ["O", 0.9219, 0.378, 0.5918], ["O", 0.4169, 0.2847, 0.3566], ["O", 0.7939, 0.2272, 0.4831], ["O", 0.6203, 0.7109, 0.0501], ["O", 0.3026, 0.1287, 0.9826], ["O", 0.182, 0.5177, 0.6894], ["O", 0.7566, 0.535, 0.1172], ["Si", 0.6992, 0.1425, 0.5336], ["O", 0.3476, 0.8965, 0.5916], ["Si", 0.7635, 0.4861, 0.861], ["O", 0.0245, 0.4287, 0.7886], ["O", 0.7239, 0.9214, 0.0274], ["O", 0.9627, 0.0446, 0.3218], ["O", 0.6574, 0.9971, 0.8294], ["Si", 0.8056, 0.412, 0.0865], ["Si", 0.7235, 0.7898, 0.347], ["O", 0.1305, 0.3237, 0.1427], ["Si", 0.0719, 0.1256, 0.3386], ["Si", 0.732, 0.6672, 0.1206], ["O", 0.247, 0.6541, 0.873], ["O", 0.8389, 0.7372, 0.0784], ["O", 0.6865, 0.2137, 0.6534], ["O", 0.7201, 0.6918, 0.2532], ["O", 0.0271, 0.2532, 0.3171], ["Si", 0.3759, 0.0068, 0.6714], ["O", 0.0208, 0.6743, 0.8203], ["O", 0.9127, 0.3754, 0.162], ["Ta", 0.6428, 0.9363, 0.6824], ["Si", 0.5052, 0.6967, 0.3713], ["O", 0.0963, 0.8487, 0.5121], ["O", 0.2229, 0.8755, 0.3317], ["O", 0.097, 0.027, 0.6523], ["Si", 0.4258, 0.5695, 0.1551], ["Si", 0.5148, 0.7122, 0.9633], ["O", 0.2175, 0.8883, 0.9534], ["Si", 0.0636, 0.5544, 0.3954], ["O", 0.4248, 0.8113, 0.9417], ["O", 0.7381, 0.8151, 0.7252], ["Si", 0.2707, 0.9872, 0.2673], ["O", 0.4992, 0.4574, 0.1297], ["O", 0.3759, 0.0446, 0.3361], ["O", 0.1058, 0.471, 0.4933], ["O", 0.6176, 0.3881, 0.5288], ["Ta", 0.4908, 0.4343, 0.9627], ["Si", 0.614, 0.5229, 0.5256], ["O", 0.802, 0.6146, 0.8422], ["O", 0.5556, 0.1787, 0.1846], ["O", 0.9589, 0.8625, 0.6886], ["O", 0.5316, 0.2841, 0.9832], ["O", 0.7792, 0.7434, 0.4623], ["O", 0.1305, 0.1242, 0.4616], ["Ta", 0.8767, 0.7502, 0.7734], ["O", 0.1349, 0.2545, 0.6386], ["Si", 0.9219, 0.9278, 0.2634], ["Si", 0.4244, 0.7851, 0.5864], ["O", 0.323, 0.9542, 0.1469], ["O", 0.325, 0.3911, 0.9806], ["O", 0.8389, 0.4173, 0.9539], ["O", 0.1374, 0.6695, 0.381], ["O", 0.6922, 0.1355, 0.0058], ["Si", 0.1656, 0.1283, 0.5932], ["O", 0.3889, 0.7015, 0.6959], ["Si", 0.4813, 0.6049, 0.7464], ["Si", 0.8489, 0.8652, 0.0309], ["O", 0.5085, 0.0318, 0.6623], ["Si", 0.6207, 0.2284, 0.0744], ["O", 0.0057, 0.8293, 0.3079], ["Si", 0.1172, 0.8058, 0.3844], ["O", 0.1697, 0.0799, 0.2541], ["O", 0.894, 0.8502, 0.9047], ["O", 0.4385, 0.4944, 0.8144], ["O", 0.5682, 0.5831, 0.4142], ["Ta", 0.4873, 0.1604, 0.3295], ["O", 0.7526, 0.5355, 0.5325], ["O", 0.1739, 0.8287, 0.7211], ["Ta", 0.7621, 0.3469, 0.5989], ["O", 0.5547, 0.6763, 0.8377], ["O", 0.0663, 0.4785, 0.2797], ["O", 0.1136, 0.51, 0.9898], ["O", 0.2983, 0.1081, 0.6226], ["O", 0.7528, 0.4147, 0.745], ["O", 0.636, 0.4808, 0.9208], ["O", 0.5155, 0.0094, 0.0003], ["Si", 0.0805, 0.8914, 0.6413], ["O", 0.4092, 0.7246, 0.4649], ["O", 0.4345, 0.6114, 0.0203], ["Si", 0.8472, 0.6365, 0.5137], ["O", 0.9005, 0.6581, 0.6335], ["O", 0.7287, 0.013, 0.573], ["O", 0.5528, 0.5735, 0.6356], ["Ta", 0.216, 0.4371, 0.0769], ["O", 0.7927, 0.8994, 0.3048], ["O", 0.9226, 0.9335, 0.1259], ["Ta", 0.1176, 0.5588, 0.8294], ["O", 0.5534, 0.8205, 0.6109]]}, "structure_after_r2scan": {"lattice_angstrom": [[11.97, 0.061, -0.123], [0.061, 11.853, -0.035], [-0.123, -0.035, 11.664]], "sites_fractional": [["Ta", 0.0703, 0.4006, 0.6394], ["Ta", 0.2781, 0.8018, 0.8403], ["Si", 0.6418, 0.012, 0.9656], ["O", 0.4604, 0.6703, 0.2408], ["O", 0.302, 0.5324, 0.1779], ["Ta", 0.3506, 0.9974, 0.9885], ["O", 0.3527, 0.9618, 0.8023], ["Si", 0.0343, 0.3543, 0.2301], ["O", 0.5839, 0.1417, 0.4487], ["O", 0.7139, 0.3199, 0.119], ["O", 0.5899, 0.8111, 0.3675], ["O", 0.9329, 0.5928, 0.414], ["O", 0.921, 0.3747, 0.5877], ["O", 0.4061, 0.2897, 0.3454], ["O", 0.7878, 0.2242, 0.4779], ["O", 0.6211, 0.7048, 0.0531], ["O", 0.2993, 0.1336, 0.9794], ["O", 0.1816, 0.5123, 0.6984], ["O", 0.7629, 0.5324, 0.1223], ["Si", 0.6939, 0.1437, 0.5324], ["O", 0.3462, 0.8979, 0.59], ["Si", 0.7632, 0.487, 0.8604], ["O", 0.0165, 0.4364, 0.7891], ["O", 0.7134, 0.9145, 0.0308], ["O", 0.9603, 0.0472, 0.3241], ["O", 0.6588, 0.9947, 0.8292], ["Si", 0.8094, 0.4087, 0.0881], ["Si", 0.7246, 0.7928, 0.3502], ["O", 0.1378, 0.3178, 0.1464], ["Si", 0.0707, 0.1246, 0.3407], ["Si", 0.7348, 0.6642, 0.1237], ["O", 0.248, 0.6526, 0.8778], ["O", 0.8378, 0.7362, 0.0807], ["O", 0.688, 0.2156, 0.6539], ["O", 0.7231, 0.692, 0.2576], ["O", 0.0307, 0.2544, 0.3217], ["Si", 0.3761, 0.0072, 0.6727], ["O", 0.0215, 0.6783, 0.8307], ["O", 0.9194, 0.3708, 0.1603], ["Ta", 0.6422, 0.9354, 0.6795], ["Si", 0.5075, 0.7021, 0.3684], ["O", 0.0952, 0.8535, 0.5095], ["O", 0.222, 0.8744, 0.3284], ["O", 0.0993, 0.0254, 0.6604], ["Si", 0.4303, 0.5691, 0.1542], ["Si", 0.5161, 0.7101, 0.9639], ["O", 0.2186, 0.8891, 0.9508], ["Si", 0.0624, 0.5566, 0.3946], ["O", 0.4259, 0.8093, 0.9436], ["O", 0.7411, 0.8139, 0.7167], ["Si", 0.268, 0.9877, 0.2662], ["O", 0.5068, 0.4584, 0.1302], ["O", 0.3713, 0.0474, 0.3367], ["O", 0.1021, 0.4748, 0.4973], ["O", 0.6186, 0.3897, 0.5214], ["Ta", 0.4939, 0.434, 0.96], ["Si", 0.6168, 0.5245, 0.5213], ["O", 0.8022, 0.6153, 0.8431], ["O", 0.5564, 0.1803, 0.186], ["O", 0.9613, 0.8594, 0.6895], ["O", 0.5371, 0.2839, 0.9815], ["O", 0.7809, 0.746, 0.4678], ["O", 0.1303, 0.1194, 0.4657], ["Ta", 0.8773, 0.7489, 0.7731], ["O", 0.1309, 0.2531, 0.6453], ["Si", 0.9184, 0.9308, 0.2646], ["Si", 0.4229, 0.786, 0.5846], ["O", 0.3215, 0.9575, 0.1443], ["O", 0.3305, 0.3892, 0.9809], ["O", 0.8385, 0.415, 0.9533], ["O", 0.1354, 0.6709, 0.3811], ["O", 0.6923, 0.1306, 0.0108], ["Si", 0.1641, 0.1269, 0.5999], ["O", 0.3888, 0.7005, 0.6927], ["Si", 0.4833, 0.6042, 0.7426], ["Si", 0.8405, 0.8642, 0.0324], ["O", 0.5071, 0.0316, 0.6633], ["Si", 0.6241, 0.228, 0.0771], ["O", 0.0048, 0.8313, 0.3033], ["Si", 0.1166, 0.8076, 0.3812], ["O", 0.1642, 0.0776, 0.2529], ["O", 0.8852, 0.8515, 0.9048], ["O", 0.44, 0.4943, 0.8091], ["O", 0.57, 0.587, 0.4093], ["Ta", 0.4793, 0.1649, 0.327], ["O", 0.7542, 0.5354, 0.5279], ["O", 0.1759, 0.8226, 0.7178], ["Ta", 0.7623, 0.3465, 0.594], ["O", 0.5556, 0.6766, 0.8363], ["O", 0.0708, 0.4783, 0.2787], ["O", 0.1191, 0.5065, 0.9967], ["O", 0.297, 0.1099, 0.6279], ["O", 0.753, 0.4175, 0.741], ["O", 0.6374, 0.4816, 0.9193], ["O", 0.5113, 0.0131, 0.9956], ["Si", 0.0808, 0.8904, 0.6424], ["O", 0.4098, 0.7275, 0.4596], ["O", 0.4364, 0.6082, 0.0164], ["Si", 0.8487, 0.6351, 0.5123], ["O", 0.9059, 0.6516, 0.6345], ["O", 0.7224, 0.0126, 0.5672], ["O", 0.5567, 0.5745, 0.6329], ["Ta", 0.224, 0.4303, 0.0816], ["O", 0.7923, 0.9019, 0.3085], ["O", 0.9134, 0.938, 0.1254], ["Ta", 0.116, 0.5595, 0.8372], ["O", 0.5506, 0.8193, 0.6115]]}, "run_times": ["r²SCAN and HSE06 on the channel's crystal in our DFT code (8 atoms): 41 s on 16 vCPUs (AMD EPYC).", "melt, quench and vibrations of the glass with PET-MAD, 6 runs (107 atoms): 2,480 to 3,565 s each on 4 vCPUs (AMD EPYC).", "r²SCAN relaxation of the glass in our DFT code, 6 runs (107 atoms): 156 to 542 s each on 16 vCPUs (Intel Xeon).", "levels of the glass in our DFT code, once with HSE06 and twice with dielectric-dependent PBE0, 6 runs (107 atoms): 221 to 719 s each on 16 vCPUs (AMD EPYC, Intel Xeon).", "melt and quench of the insulator on the channel with PET-MAD, 10 runs (245 atoms): 529 to 1,305 s each on 16 vCPUs (AMD EPYC, Intel Xeon).", "r²SCAN relaxation of the stack in our DFT code, 10 runs (245 atoms): 223 to 1,096 s each on 16 vCPUs (AMD EPYC, Intel Xeon)."]}